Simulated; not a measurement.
{"property": "capture of carriers at a defect's level", "host": "β-Ga₂O₃", "formula": "Ga2O3", "space_group": "C2/m", "defect": "Co on a site of Ga", "symbol": "Co_Ga", "level": "(0/-1)", "lies_on": "site 2 of Ga's 2 kinds (6 O at a mean 2.00 Å in the crystal)", "method": "Every value is calculated by DFT, and not measured, in our plane-wave PAW DFT code. Each is under its method's name: the screened hybrid HSE06; DD-r²SCAN, which is r²SCAN with a share of 1/ε∞ = 0.265 of unscreened exact exchange; the middle-range hybrid HISS; or plain r²SCAN, whose gap is too narrow. The cell has 170 sites, on r²SCAN's lattice, with one mean-value k-point and smooth cutoffs centred on 510 eV (HSE06 and HISS) and 540 eV (DD-r²SCAN and r²SCAN). Each charge's start came from a search of many sites, shapes and spins in r²SCAN and HSE06. HSE06 relaxed those starts. To find two states that a downhill path joins, one charge's structure is then given the other charge and relaxed. Each method relaxed both states at those spins, and followed each along the line through the minima, with closed shells kept unpolarised. Lower electronic states were searched for at both minima's structures, and not at the other points. The points take a looser SCF tolerance than the default, which moved a test's energy by under 0.2 meV. Where the carrier leaves its orbital on the defect, the difference of the two curves is extended as a straight line. Levels have Kumagai and Oba's correction (Phys. Rev. B 89, 195205), and count from that method's own band edges. The ions beyond the cell are added, as a second vibration that a point charge displaces, to the relaxation energies, Huang–Rhys factors, light, barriers and cross-sections. Cross-sections follow Alkauskas, Yan and Van de Walle (Phys. Rev. B 90, 075202), on each method's anharmonic curves. All take HSE06's electron–phonon coupling with the bands within 26 meV of the edge, uncorrected for the cell's charge, and a point charge's Sommerfeld factor at HSE06's harmonic mean mass. That analysis is by our own code. There is no spin–orbit coupling, dispersion term, vibrational entropy or narrowing of the gap by vibrations.", "lab_check": {"result": "This kind missed most of the marks that were set before it was compared with measurements. Only its levels passed. The figures are HSE06's, mostly for Si, Ge and GaN, and no gate oxide or silicon nitride was checked.", "levels": "Passed in HSE06 and DD-r²SCAN, and missed in the other two. 55 of 57 were found, and missed by 0.13 eV on average (10% of the gap), and by up to 0.67. DD-r²SCAN's missed by 0.13, HISS's by 0.18 and r²SCAN's by 0.28. Differences within a host missed by 0.14 eV, which is 90% of their mean size, though those over 0.2 eV had the right sign in 93% of pairs. The only three in oxides (Ga₂O₃ and ZnO) were all about 0.4 eV too shallow (34 to 71% of their depth). HSE06's gaps of GaN and AlN are 8% too narrow, and the other hybrids' 5 to 16% too wide. Oxides' gaps may be further off.", "relaxation_energies": "Missed. 20 were too large by 0.17 eV on average (53% of the measured mean), as an offset and not a factor, and the other hybrids' were larger still. In GaN about 0.07 eV of that comes from how the measured ones are defined. Changes within a host were good to 28%, and those over 0.1 eV had the right sign in 96% of pairs. Ten phonon energies were 37% too low, largely as they leave out the ions beyond the cell.", "light": "Missed. All 16 energies were too low, by 0.45 eV on average (17%; DD-r²SCAN's missed by 12% and HISS's by 11%) and by up to 1.3 in ZnO, though changes over 0.2 eV within a host all had the right sign. Ten widths in GaN were within 11% on average, but their order was unreliable.", "cross_sections": "Missed badly. 30 of 44 got a value. The 16 that release under three times their relaxation energy were off by a median factor of 10, and by up to 10⁵. The other 14 were off by a median factor of about 6,000, and by up to 10¹⁰ or more, nearly all too low, as were all 7 at attractive centres.", "barriers": "Missed. The cross-sections' own had a value for only 11, which missed by 0.02 eV on average, or as much as their size. Of the 16 classical barriers on the curves, 8 were under 0.1 eV, and the rest were 0.12 to 2.3 eV. So a high barrier or a small cross-section here doesn't show that the real capture is slow."}, "known_error": "A random sample, of 69 levels of 25 defects, was repeated in HSE06 in a cell about twice as large, at one k-point. In gaps over 2 eV the levels moved by 0.3% of the gap on average, the relaxation energies by 1.5% of their mean and the barriers by 5% of theirs. In narrower gaps those were 1.3%, 7% and 27%, the last mostly in a few cases. Cross-sections typically moved under twofold, but at worst by over 10⁵ (in Ge). By the later, fuller set of those repeats, about one in nine distances between the minima, and one in seven Huang–Rhys factors, moved by 10% or more. Searching 26 crossings in all coordinates changed their barriers by about 20% of their mean, and lowered 5 by over 0.1 eV. In a small cell, VASP's HSE06 repeated 172 sums of the two relaxation energies to 0.3% of their mean in the wider gaps, and to 0.5% in the narrower. In one more it ended in another electronic state, and was 55% higher. A barrier that rests on an extended curve is rough. Searching 47 defects again, with three times the random moves, found a state that was over 0.1 eV lower at 5 of their 154 stable charges (3%), all in oxides.", "definitions": "Q is the mass-weighted distance along the straight line from the higher charge's minimum (x = 0) to the lower's (x = 1). A charge's relaxation energy is its energy at the other's structure above its own minimum. Its phonon energy is from the cell's curvature along Q about that minimum, and its Huang–Rhys factor counts the phonons in its relaxation. A barrier on the curves is the least classical energy at which the two states meet, with the carrier at its band's edge. Tunnelling or a crossing off the line can make a real activation energy far lower, and a repulsive centre's field adds to it. Marcus's is (released − λ)²/4λ, for the mean relaxation energy λ, where the two are within twofold. A capture is inverted if it releases more than the final charge's relaxation energy. Light's energies are vertical ones, between the level and that band's edge. They're given where they lie in the gap and both charges keep the carrier on the defect, and don't show that it glows. A width is at half height, for a Gaussian. It takes one vibration along the line for all those in the cell, and so is narrower than they would give wherever soft and stiff ones both take part. A cross-section is for direct capture by many phonons alone, into one final structure, and is the coefficient over √(3kT/m), with the density-of-states mass. It leaves out capture through excited or hydrogen-like states, other vibrations, Auger capture and light, so a real one can be far larger. The carrier is taken to be in its band, though many oxides trap holes by themselves. A host's atom between the sites, with an empty site beside it, has sometimes just swung aside by about 1 Å, with its bonds whole. A small v is a vacancy.", "notes_with_values_in_HSE06_unless_they_name_another_method": ["In this host HSE06 traps a hole with no defect, about 0.24 eV from its band's edge. So a defect binds one only by as much as its level is deeper than that.", "Some of these results are doubtful; see the notes after them."], "band_gap_eV": {"HSE06": 4.21, "DD-r²SCAN": 5.54, "HISS": 5.39, "r²SCAN": 3.02}, "level_above_valence_band_eV": {"HSE06": 3.33, "DD-r²SCAN": 3.57, "HISS": 3.56, "r²SCAN": 2.88}, "distance_between_the_minima_u½Å": {"HSE06": 1.93, "DD-r²SCAN": 2.04, "HISS": 2.04, "r²SCAN": 1.81}, "longest_move_of_an_atom_Å": {"HSE06": 0.2, "DD-r²SCAN": 0.2, "HISS": 0.2, "r²SCAN": 0.18}, "part_of_each_relaxation_energy_from_ions_beyond_the_cell_eV": 0.3, "states": [{"charge": 0, "net_spin_μB": 0, "structure_in_HSE06": "One Co lies on a 6-fold site of Ga, with 6 O at 1.91 to 1.97 Å.", "relaxation_energy_eV": {"HSE06": 1.37, "DD-r²SCAN": 1.51, "HISS": 1.53, "r²SCAN": 1.19}, "phonon_energy_meV": {"HSE06": 53, "DD-r²SCAN": 54, "HISS": 54, "r²SCAN": 52}, "Huang_Rhys_factor": {"HSE06": 24.0, "DD-r²SCAN": 26.0, "HISS": 26.0, "r²SCAN": 21.0}}, {"charge": -1, "net_spin_μB": 1, "structure_in_HSE06": "One Co lies on a 6-fold site of Ga, with 6 O at 1.96 to 2.17 Å.", "relaxation_is_a_rough_one_from_an_extended_curve_in": "r²SCAN", "relaxation_energy_eV": {"HSE06": 1.33, "DD-r²SCAN": 1.5, "HISS": 1.51, "r²SCAN": 1.08}, "phonon_energy_meV": {"HSE06": 46, "DD-r²SCAN": 46, "HISS": 46, "r²SCAN": 44}, "Huang_Rhys_factor": {"HSE06": 26.0, "DD-r²SCAN": 30.0, "HISS": 30.0, "r²SCAN": 21.0}}], "electron_capture": {"reaction": "Co_Ga(0) + e⁻ → Co_Ga(-1)", "centre": "neutral", "energy_released_eV": {"HSE06": 0.88, "DD-r²SCAN": 1.97, "HISS": 1.83, "r²SCAN": 0.14}, "barrier_on_the_curves_eV": {"HSE06": 0.04, "DD-r²SCAN": 0.04, "HISS": 0.02}, "Marcus's_barrier_eV": {"HSE06": 0.04, "DD-r²SCAN": 0.04, "HISS": 0.02, "r²SCAN": 0.22}, "emitted_light_eV": {"DD-r²SCAN": 0.47, "HISS": 0.32}, "absorbed_light_that_frees_the_carrier_eV": {"HSE06": 2.25, "DD-r²SCAN": 3.48, "HISS": 3.36, "r²SCAN": 1.33}, "doubts_on_the_cross_section": "The coupling along the line is very weak, as it is where symmetry forbids it, so other vibrations, or a band just past the edge, may carry the capture. With the coupling at Co_Ga(0) instead, HSE06 gives 2.5e-21 cm².", "direct_multiphonon_cross_section_at_300_K_cm²": {"HSE06": 1.7e-18, "DD-r²SCAN": 3e-18, "HISS": 4.8e-18, "r²SCAN": 1.2e-21}, "its_range_among_the_hybrids_in_decades": 0.5, "in_HSE06": {"coupling_eV_per_u½Å": 0.0013, "coupling_taken_at": "Co_Ga(-1)", "Sommerfeld_factor_at_300_K": 1.0, "coefficient_at_300_K_cm³_per_s": 3.8e-11, "cross_section_cm²": {"150 K": 2.1e-18, "450 K": 1.5e-18}, "its_activation_energy_near_300_K_eV": -0.01}}, "hole_capture": {"reaction": "Co_Ga(-1) + h⁺ → Co_Ga(0)", "centre": "attractive", "energy_released_eV": {"HSE06": 3.33, "DD-r²SCAN": 3.57, "HISS": 3.56, "r²SCAN": 2.88}, "Marcus's_barrier_eV": {"HSE06": 0.72, "DD-r²SCAN": 0.71, "HISS": 0.69, "r²SCAN": 0.67}, "emitted_light_eV": {"HSE06": 1.96, "DD-r²SCAN": 2.06, "HISS": 2.03, "r²SCAN": 1.69}, "its_width_at_0_K_eV": {"HSE06": 0.63, "DD-r²SCAN": 0.66, "HISS": 0.66, "r²SCAN": 0.59}, "absorbed_light_that_frees_the_carrier_eV": {"DD-r²SCAN": 5.07, "HISS": 5.07}, "doubts_on_the_cross_section": "An attractive centre often captures much faster through its hydrogen-like states.", "direct_multiphonon_cross_section_at_300_K_cm²": {"HSE06": 6.4e-22, "DD-r²SCAN": 4.4e-22, "HISS": 9.6e-22, "r²SCAN": 8.2e-21}, "its_range_among_the_hybrids_in_decades": 0.3, "in_HSE06": {"coupling_eV_per_u½Å": 0.0036, "coupling_taken_at": "Co_Ga(0)", "Sommerfeld_factor_at_300_K": 28.0, "coefficient_at_300_K_cm³_per_s": 3.9e-15, "cross_section_cm²": {"150 K": 1.2e-22, "450 K": 6.2e-21}, "its_activation_energy_near_300_K_eV": 0.12}}, "agreement_between_methods": {"the_level_lies": {"in the gap's upper half": "HSE06, DD-r²SCAN, HISS and r²SCAN"}, "the_lower_barrier_on_the_curves_is": {"the electron's": "HSE06, DD-r²SCAN, HISS and r²SCAN"}, "the_electron's_capture_is": {"not inverted": "HSE06 and r²SCAN", "inverted": "DD-r²SCAN and HISS"}, "the_hole's_capture_is": {"inverted": "HSE06, DD-r²SCAN, HISS and r²SCAN"}, "range_of_λ_among_the_hybrids_as_percent_of_its_mean": 12}, "atoms_in_HSE06": {"orbital_that_takes_the_carrier": "By Löwdin's projections at x = 0.5 and one k-point, which can make like atoms differ, it has 70% on Co1 (mostly d), 8% on O3 (mostly p), 7% on O4 (mostly p), 6% on O6 (mostly p) and 5% on O5 (mostly p), and 0% on the half of the atoms that is furthest from the defect.", "bonds_and_near_distances_that_change_most_Å_from_0_to_-1": ["O6–Co1 1.967 → 2.170", "O5–Co1 1.966 → 2.149", "O3–Co1 1.919 → 2.069", "O4–Co1 1.920 → 2.054", "O2–Co1 1.919 → 2.004", "Ga1–O6 2.087 → 2.019"], "columns": "atom | place at x = 0, in Å from the defect's middle | move to x = 1, in Å | moments at x = 0 and 1, in μB | Bader charges likewise", "nearest_atoms": ["Co1 | 0.00 0.00 0.00 | 0.00 0.00 -0.06 | 0.00 0.90 | 1.59 1.34", "O1 | -1.87 0.00 -0.42 | -0.05 0.00 -0.03 | 0.00 -0.01 | -1.27 -1.31", "O2 | 1.83 0.00 0.57 | 0.06 0.00 0.06 | 0.00 0.00 | -1.26 -1.32", "O3 | 0.33 1.46 -1.20 | 0.09 0.16 -0.08 | 0.00 0.03 | -1.25 -1.33", "O4 | 0.33 -1.46 -1.20 | 0.08 -0.14 -0.07 | 0.00 0.02 | -1.25 -1.32", "O5 | -0.17 1.47 1.29 | 0.01 0.15 0.06 | 0.00 0.02 | -1.28 -1.33", "O6 | -0.17 -1.47 1.29 | 0.01 -0.16 0.07 | 0.00 0.03 | -1.28 -1.34", "Ga1 | -0.01 -3.02 -0.10 | 0.00 -0.01 0.01 | 0.00 0.00 | 2.04 2.05"]}, "curves_in_HSE06": {"columns": "x | Q in u½Å | the cell's energy in eV above its own minimum, of Co_Ga(0) | of Co_Ga(-1). Brackets mark a point that the curve leaves out, as one charge's electrons are changing their state there or before it, and a dash one that wasn't obtained.", "points": ["-1.28 | -2.46 | 2.629 | –", "-0.97 | -1.87 | 1.425 | –", "-0.66 | -1.28 | 0.622 | –", "-0.34 | -0.66 | 0.159 | (1.895)", "0.00 | 0.00 | 0.000 | 1.036", "0.25 | 0.48 | 0.076 | 0.567", "0.50 | 0.97 | 0.290 | 0.245", "0.75 | 1.45 | 0.626 | 0.060", "1.00 | 1.93 | 1.069 | 0.000", "1.38 | 2.67 | 1.919 | 0.128", "1.83 | 3.53 | 3.148 | 0.580", "2.31 | 4.47 | 4.681 | 1.378", "2.85 | 5.50 | 6.558 | 2.576"]}, "host_crystal": {"primitive_cell_Å": ["0.0000 3.0398 0.0000", "-1.3888 0.0000 5.6410", "6.1283 -1.5199 0.0022"], "supercell_matrix": [[-2, -2, -1], [-4, 1, 0], [1, -1, -2]], "nearest_image_Å": 12.6, "means_over_directions_in_r²SCAN": {"optical_permittivity": 3.78, "static_permittivity": 11.0, "mean_longitudinal_optical_phonon_meV": 80}, "masses_of_one_band_and_valley_in_HSE06": {"electron": {"density_of_states": 0.27, "harmonic_mean": 0.27}, "hole": {"density_of_states": 3.7, "harmonic_mean": 3.6}}}, "notes_on_the_results": {"notes_with_values_in_HSE06_unless_they_name_another_method": ["In the search for starts Co_Ga(0) had another spin within 0.1 eV, so its spin is undecided.", "At its own structure Co_Ga(0) has a lower electronic state than the one whose values are given: by 0.15 eV in DD-r²SCAN (net spin 0 μB) and 0.04 eV in r²SCAN (net spin 0 μB).", "At the other charge's structure Co_Ga(0) has a lower electronic state than the one whose values are given: by 0.56 eV in HSE06 (net spin 4 μB), 1.03 eV in DD-r²SCAN (net spin 4 μB), 0.66 eV in HISS (net spin 4 μB) and 0.19 eV in r²SCAN (net spin 0 μB).", "This Co_Ga(-1) lies 0.83 eV above the lowest that was found at that charge, which has a net spin of 3 μB against this one's 1. The level between the two charges' lowest states is at 2.50 eV from the valence band's edge.", "At its own structure Co_Ga(-1) has a lower electronic state than the one whose values are given: by 0.77 eV in HSE06 (net spin 3 μB), 0.85 eV in DD-r²SCAN (net spin 3 μB), 0.73 eV in HISS (net spin 3 μB) and 0.51 eV in r²SCAN (net spin 3 μB).", "At the other charge's structure Co_Ga(-1) has a lower electronic state than the one whose values are given: by 0.50 eV in HSE06 (net spin 3 μB), 0.61 eV in DD-r²SCAN (net spin 3 μB) and 0.45 eV in HISS (net spin 3 μB).", "One carrier changes the net spin by only 1 μB, so no single capture joins the two charges' lowest states.", "In HSE06, DD-r²SCAN, HISS and r²SCAN a second electron changes its orbital between the two states, so a real capture probably passes through an excited state."]}, "run_times": ["HSE06 relaxation and search for lower electronic states in our DFT code, 4 runs (170 atoms): 65 to 121 s each on one H100.", "HSE06 in our DFT code: both charges' relaxations, the points of both curves, and the searches for lower electronic states (170 atoms): 439 s on one H100.", "HSE06 relaxation of the perfect supercell, and band edges in the primitive cell, in our DFT code (170 atoms): 19 s on one H200.", "HSE06 electron–phonon couplings with the band edges in our DFT code (170 atoms): 198 s on one H100.", "DD-r²SCAN in our DFT code: both charges' relaxations, the points of both curves, and the searches for lower electronic states (170 atoms): 993 s on one H100.", "DD-r²SCAN relaxation of the perfect supercell, and band edges in the primitive cell, in our DFT code (170 atoms): 17 s on one H200.", "HISS in our DFT code: both charges' relaxations, the points of both curves, and the searches for lower electronic states (170 atoms): 532 s on one H100.", "HISS relaxation of the perfect supercell, and band edges in the primitive cell, in our DFT code (170 atoms): 51 s on one H200.", "r²SCAN in our DFT code: both charges' relaxations, the points of both curves, and the searches for lower electronic states (170 atoms): 4,332 s on 32 vCPUs (AMD EPYC 9755).", "r²SCAN relaxation of the perfect supercell, and band edges in the primitive cell, in our DFT code (170 atoms): 20 s on 32 vCPUs (AMD EPYC)."]}